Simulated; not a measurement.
{"material": "amorphous Hf₅₂Si₂₆La₂₂ oxide", "family": "amorphous high-κ oxides", "design": {"base": "Hf", "second": "Si", "second_percent": 26, "third": "La", "third_percent": 22, "fourth": null, "fourth_percent": 0, "nitrogen": 0}, "nominal_atomic_percent": {"Hf": 17.99, "La": 7.61, "O": 65.4, "Si": 9.0}, "method": "The learned potential PET-MAD-S 1.6 cooled 6 melts of about 100 atoms (starting temperature 4300 to 4500 K) at 94 to 98 K/ps, with its pressure corrected to DFT's, to 45% of their starting temperature, and then to 300 K in a few ps. r²SCAN+rVV10 then relaxed each glass's atoms and volume at 0 K. Springs kept the hot anions from pairing. So fast a quench leaves more disorder than a real glass has, and the composition may really crystallise or unmix. VASP then calculated the cells in r²SCAN+rVV10 at one k-point, without spin. A cell counts as relaxed if no force is over 0.15 eV/Å. A learned potential proposes how the ions follow a strain or a field, and directions in which it slides are pinned. That can leave one cell's modulus a fifth too high. The moduli are Voigt's averages, an upper bound. Neighbours are counted within 1.32 times the cation's usual distance to its three nearest anions, and their means are over the cations. The mean bond length averages each kind of bond's median. The formation energy is from the elements' crystals and molecules, whose runs had their own cutoff and k-meshes, with no correction. The electrons' responses are plain r²SCAN's. The spectrum is of independent electrons on a finer mesh, with the empty bands raised by HSE06's shift. Tauc's line is fitted where α is 30,000 to 200,000 per cm, and no gap is given where it ends well below the cells' lowest transitions. The index is at 633 nm, from ε∞ in a finite field, with that spectrum's dispersion.", "check_against_measurements": {"summary": "Against measurements on dense films and bulk glasses of oxides and oxynitrides, this method's mean error, and its root-mean-square error in a change, were: density 1% low and 5% (45 cases); Young's modulus 18% low and 21% (29 cases); index 1% high and 3% (34 cases); dielectric constant κ 3% low and 37% (76 cases); Tauc gap 13% low and 23% (31 cases, and 1 with no value). Over amorphous materials of all sorts, they were 1% high and 2% for 50 bond lengths, and 1% high and 13% for 53 coordination numbers. No formation energy or thermal conductivity was compared.", "properties": {"density": {"bar": "met", "least_change_taken_as_resolved": "12%"}, "Young's modulus": {"bar": "missed, with an error in a change of 21% (23% among films), against a bar of 11% and 64% for predicting no change", "least_change_taken_as_resolved": "26%"}, "refractive index": {"bar": "missed, with an error in a change of 4.1% among films, against a bar of 3.5% and 19% for predicting no change", "least_change_taken_as_resolved": "7%"}, "dielectric constant κ": {"bar": "missed, with an error in a change of 37% (45% among films), against a bar of 15% and 90% for predicting no change", "least_change_taken_as_resolved": "57%"}, "Tauc gap": {"bar": "missed, with an error in a change of 23%, against a bar of 9% and 39% for predicting no change", "least_change_taken_as_resolved": "26%"}, "mean bond length": {"bar": "missed, with an error in a change of 2.7% among films, against a bar of 2% and 22% for predicting no change", "least_change_taken_as_resolved": "4%"}, "mean coordination number": {"bar": "missed, with an error in a change of 13% (15% among films), against a bar of 10% and 69% for predicting no change", "least_change_taken_as_resolved": "17%"}}}, "density_g_per_cm3": {"mean": 6.952, "standard_error": 0.063, "cells": 6}, "youngs_modulus_gpa": {"mean": 104.493, "standard_error": 5.371, "cells": 6}, "refractive_index": {"mean": 1.935, "standard_error": 0.015, "cells": 4}, "static_dielectric_constant": {"mean": 15.962, "standard_error": 0.673, "cells": 4}, "tauc_gap_ev": {"mean": 5.79, "standard_error": 0.067, "cells": 4}, "mean_coordination": {"mean": 5.957, "standard_error": 0.074, "cells": 6}, "mean_bond_length_angstrom": {"mean": 2.141, "standard_error": 0.008, "cells": 6}, "formation_energy_ev_per_atom": {"mean": -3.553, "standard_error": 0.008, "cells": 6}, "reuss_lower_bound_on_youngs_modulus_gpa": 83.155, "neighbours": {"Hf": {"O": {"number": 6.176, "median_distance_angstrom": 2.093}}, "La": {"O": {"number": 7.696, "median_distance_angstrom": 2.546}}, "O": {"Hf": {"number": 1.697, "median_distance_angstrom": 2.093}, "La": {"number": 0.901, "median_distance_angstrom": 2.546}, "Si": {"number": 0.555, "median_distance_angstrom": 1.631}}, "Si": {"O": {"number": 4.037, "median_distance_angstrom": 1.631}}}, "spectrum": {"note": "Near and below the gap it includes the defect states that so fast a quench leaves.", "photon_energy_ev": [4.8, 5.3, 5.8, 6.3, 6.8, 7.3, 7.8, 8.3, 8.8], "epsilon_2": [0.0, 0.0, 0.05, 0.333, 1.203, 2.444, 3.374, 3.935, 4.192]}, "notes_on_the_results": {"remarks": ["HSE06's highest filled and lowest empty levels at Γ, which may be a defect's, lie 5.41, 5.41, 5.56, 5.60 eV apart in the cells. It puts the six levels on each side of the gap 1.23 eV further apart, on average, than r²SCAN does.", "Tauc's line is fitted to the cells' mean r²SCAN spectrum of independent electrons, raised by that much, where α is 30,000 to 200,000 cm⁻¹. α first reaches 10,000 cm⁻¹ at 5.90 eV and 100,000 cm⁻¹ at 6.60 eV.", "The cells' own indices are 1.959, 1.950, 1.938, 1.893, and those cells' mean density is 6.918 g/cm³."]}, "run_times": ["melt and quench on the learned potential PET-MAD-S 1.6 (with VASP's single points, to correct its pressure), 6 runs (96 to 101 atoms): 4,659 to 8,753 s each on 4 vCPUs (AMD EPYC, Intel Xeon).", "r²SCAN+rVV10 relaxation in VASP, 6 runs (96 to 101 atoms): 465 to 3,992 s each on 16 vCPUs (AMD EPYC).", "r²SCAN response to a field in VASP, 4 runs (96 to 101 atoms): 1,265 to 2,604 s each on 16 vCPUs (AMD EPYC, Intel Xeon).", "r²SCAN+rVV10 force constants in VASP, 4 runs (96 to 101 atoms): 680 to 2,619 s each on 16 vCPUs (AMD EPYC, Intel Xeon).", "r²SCAN+rVV10 elastic constants in VASP, 6 runs (96 to 101 atoms): 1,608 to 3,398 s each on 16 vCPUs (AMD EPYC, Intel Xeon).", "HSE06 levels in VASP, 4 runs (96 to 101 atoms): 178 to 371 s each on 16 vCPUs (AMD EPYC, Intel Xeon).", "r²SCAN optical spectrum in VASP, 4 runs (96 to 101 atoms): 970 to 1,232 s each on 16 vCPUs (AMD EPYC, Intel Xeon)."]}